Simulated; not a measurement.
{"formula": "NiV2S4", "space_group": "Fd-3m", "property": "plasma frequency and Fermi velocity", "method": {"name": "r²SCAN", "program": "The DFT code and BoltzTraP2 26.3.1", "known_error": "In our tests on 28 metals, its plasma frequencies missed the measured ones by 13% in the median and were mostly too high, most of all in the magnets Fe and FeSn, at 1.7 and 2.6 times the measured."}, "notes": ["BoltzTraP2 interpolated the bands from 220 irreducible k-points. The sums over the Fermi surface are at 300 K, without spin–orbit coupling. The plasma frequency is Drude's, unscreened. All electrons are taken to have one mean free path λ, which isn't calculated. Correlations that make electrons heavier are left out.", "These are the figures of the magnetic order that is given, and can change much with that order.", "The remaining notes are on the crystal's structure and ground state.", "Without a U, r²SCAN can turn an insulating sulfide or selenide with moments into a metal, as r²SCAN did GaV₄S₈ in our tests, though most such metals had no gap in HSE06 either.", "r²SCAN can give a metal moments that are too large, or that the real one lacks, and can choose the wrong order."], "caution": "The crystal's structure or ground state is in some doubt; see the notes after the results.", "structure": {"origin_choice": 2, "cell": {"a": 9.775}, "sites": [["Ni", "8a", 0.125, 0.125, 0.125], ["V", "16d", 0.5, 0.5, 0.5], ["S", "32e", 0.254, 0.254, 0.254]], "relaxed_in": "r²SCAN", "starting_structure": "a calculated one from the Alexandria database"}, "values": {"plasma_frequency_eV": 1.5, "rms_fermi_velocity_1e5_m_per_s": 1.35, "resistivity_times_mean_free_path_1e-16_ohm_m2": 34.8, "spin_polarisation_of_current_percent": 83}, "ground_state": {"method": "r²SCAN", "program": "dft", "energy_above_hull_meV_per_atom": 35, "magnetic_order": "ferrimagnetic"}, "notes_on_the_results": {"notes": ["The mean plasma frequency is 1.44 eV for the majority spin and 0.44 eV for the minority spin, which add in squares. In these sums the two spins have 0.78 and 0.02 states per eV and atom, with root-mean-square velocities of 1.30 and 2.49 × 10⁵ m/s. With one relaxation time, the current's spin polarisation is 83%, in favour of the majority spin.", "The remaining notes are on the crystal's structure and ground state.", "Another structure of this formula, one from the Materials Project in space group C2/m, lies 26 meV per atom below the crystal."]}, "run_times": {"this_property": ["r²SCAN single point with band energies, 7 runs (14 atoms, 7×7×7 k-mesh, spin-polarised): from 10 s (bands at 20 k-points) to 46 s (bands at 320 k-points) on 16 vCPUs, summing to 2.9 min.", "BoltzTraP2, band interpolation and Boltzmann transport, 4 runs (14 atoms): from 6 s (18 bands, 20 irreducible k-points) to 8 s (18 bands, 220 irreducible k-points) on 4 vCPUs (Intel Xeon), summing to 28 s.", "Together these used 49 vCPU-minutes."]}}